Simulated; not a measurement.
{"series": "Added F atoms in amorphous InGaZnO₄ of low density (5.24 g/cm³)", "what_changes": "the site", "about": "These values are gathered from the members' own records, and the series may have further members that aren't given here. A pair of members is compared in the methods that have both. The methods disagree on it if two put it in opposite orders, each by more than any stated margin, and it's otherwise too close to tell if one is within that margin. Signs are counted likewise. A percentage is null where the mean size is within the margin. Agreement between methods doesn't show that they're right.", "quantities": [{"quantity": "the formation energy at charge −1, in eV", "methods_and_checks": ["Plane-wave PAW DFT in our DFT code, in periodic amorphous cells of about 72 metal atoms that a learned potential quenched and r²SCAN relaxed. r²SCAN found the structures, and the hybrids are single points there. DD-PBE0 has 1/ε∞ of exact exchange, and HISS is a double range-separated hybrid. Each site is an O that was chosen at random, apart from its cell's others. \"HSE06, relaxed\" is no single point, but has each structure converged again in HSE06. At each charge DFT relaxed starting structures about the site. Where a first round of those gave a form of the wanted sort, with an even number of electrons, a learned potential proposed more. The lowest form of that sort was taken, which needn't be the lowest in the cell. Where hops were searched, it then settled, step by step, into any lower minimum that it reaches with its charge kept, either over less than 0.2 eV or, if that minimum is no hop away, by a way no higher than its lowest hop. The film wasn't annealed about it. Only the ion F⁻ was searched, between the film's atoms or in the place of an O that it pushes out. The first starts lay within about 3.5 Å of the chosen O, and were followed wherever they relaxed to. A formation energy has the Fermi level at the same method's conduction edge, counts F from ½F₂ at rest, and has Kumagai and Oba's correction for a charge's images. A site that has no such form, as one that traps nothing, has no value. At 30 sites of ten such defects in three compositions, r²SCAN's search was repeated with up to twice the starts and other random shakes. Of their 55 forms, 51 kept their energy within 0.05 eV. The other four differed by 0.3 to 0.5 eV (20 to 35% of r²SCAN's mean gap), two each way, so a search can miss a lower form. In cells four times as large, relaxed again in r²SCAN at the lower cutoff and with no new search, 55 formation energies moved by 0.13 eV, and 39 levels by 0.12 (root mean squares; both about 9% of that gap). Those of charged added O, of two holes and of two trapped electrons moved by up to 0.5. At the same structures, 16 r²SCAN levels differed in VASP by 0.04 eV, and 47 formation energies by 0.08 (root mean squares; 3 and 6% of that gap). No energy or level of this defect in an amorphous film was compared with a measurement, so those and their trends with composition are unchecked. In crystals, the enthalpies of making ZnF₂ and GaF₃ from their metals' oxides and F₂, with O₂ given off, were compared with measured ones, at 298 K and with r²SCAN's harmonic modes. HSE06's were 2.5% off (0.05 eV for each F; a root mean square), within our bar of 0.2 eV, r²SCAN's and DD-PBE0's 3%, and HISS's 6%. HSE06's gap of amorphous InGaZnO₄ is 21% under measured ones, and DD-PBE0's and HISS's are 8 to 9% over."], "members": [{"member": "cell 1, site 110", "note": "Its own metals are InZn."}, {"member": "cell 1, site 167", "note": "Its own metals are Zn2.", "r²SCAN": -3.45, "HSE06": -3.55, "DD-PBE0": -4.14, "HISS": -4.19}, {"member": "cell 2, site 117", "note": "Its own metals are InZn2.", "r²SCAN": -3.12, "HSE06": -3.1, "DD-PBE0": -3.7, "HISS": -3.73, "HSE06, relaxed": -3.14}, {"member": "cell 2, site 87", "note": "Its own metals are In2Ga.", "r²SCAN": -2.71, "HSE06": -2.7, "DD-PBE0": -3.32, "HISS": -3.4, "HSE06, relaxed": -2.74}, {"member": "cell 3, site 140", "note": "Its own metals are In2. A form of it settled lower while its hops were searched.", "r²SCAN": -3.37, "HSE06": -3.34, "DD-PBE0": -3.92, "HISS": -3.93, "HSE06, relaxed": -3.38}, {"member": "cell 3, site 156", "note": "Its own metals are InGa.", "r²SCAN": -3.5, "HSE06": -3.48, "DD-PBE0": -4.05, "HISS": -4.05, "HSE06, relaxed": -3.51}, {"member": "cell 4, site 124", "note": "Its own metals are InZn. Its defect led to a lower form of the cell.", "r²SCAN": -3.66, "HSE06": -3.69, "DD-PBE0": -4.29, "HISS": -4.34, "HSE06, relaxed": -3.7}, {"member": "cell 4, site 93", "note": "Its own metals are Zn2.", "r²SCAN": -3.3, "HSE06": -3.4, "DD-PBE0": -3.93, "HISS": -3.85, "HSE06, relaxed": -3.43}, {"member": "cell 5, site 109", "note": "Its own metals are InZn.", "r²SCAN": -3.33, "HSE06": -3.31, "DD-PBE0": -3.91, "HISS": -3.95, "HSE06, relaxed": -3.34}, {"member": "cell 5, site 151", "note": "Its own metals are In2Ga.", "r²SCAN": -2.95, "HSE06": -2.84, "DD-PBE0": -3.39, "HISS": -3.36, "HSE06, relaxed": -2.87}, {"member": "cell 6, site 159", "note": "Its own metals are In2Ga.", "r²SCAN": -3.29, "HSE06": -3.19, "DD-PBE0": -3.75, "HISS": -3.71, "HSE06, relaxed": -3.23}, {"member": "cell 6, site 94", "note": "Its own metals are GaZn.", "r²SCAN": -3.61, "HSE06": -3.59, "DD-PBE0": -4.2, "HISS": -4.24, "HSE06, relaxed": -3.64}, {"member": "cell 7, site 142", "note": "Its own metals are In3.", "r²SCAN": -3.32, "HSE06": -3.25, "DD-PBE0": -3.81, "HISS": -3.79, "HSE06, relaxed": -3.3}, {"member": "cell 7, site 77", "note": "Its own metals are GaZn.", "r²SCAN": -3.22, "HSE06": -3.19, "DD-PBE0": -3.74, "HISS": -3.72}, {"member": "cell 8, site 117", "note": "Its own metals are Zn2. A form of it settled lower while its hops were searched.", "r²SCAN": -3.52, "HSE06": -3.56, "DD-PBE0": -4.09, "HISS": -4.04, "HSE06, relaxed": -3.6}, {"member": "cell 8, site 75", "note": "Its own metals are InZn. A form of it settled lower while its hops were searched.", "r²SCAN": -3.29, "HSE06": -3.18, "DD-PBE0": -3.73, "HISS": -3.68, "HSE06, relaxed": -3.21}]}, {"quantity": "the barrier of the lowest hop found at charge −1 (F moves to another place), in eV"}]}